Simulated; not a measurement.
{"formula": "Pb3AlF9·H2O", "space_group": "P-1", "property": "electric field gradients and quadrupole couplings", "method": {"name": "r²SCAN", "program": "dft", "known_error": "In our tests on 74 crystals, 83 quadrupole couplings of various elements lay typically 10% from the measured ones, and within 25% four times in five, though small ones can be far off."}, "notes": ["The gradients are for atoms at rest. Vzz is the tensor's principal value of largest size. A coupling is the size of eQVzz/h, for the isotope's tabulated quadrupole moment Q (Stone, IAEA, INDC(NDS)-0833, 2021). A site's number counts its element's sites in the structure's order.", "Spin–orbit coupling is left out, which can move the gradients at and beside Pb. In our tests it moved some heavy elements' by next to nothing, and Bi's in Bi₂Se₃ by over half.", "We haven't compared a gradient at Pb1, Pb2 and Pb3 with measurement, so the known error doesn't cover it.", "Our tests had no ²H. Where water or a CH₃, NH₃ or NH₄ group turns, a measured coupling is an average, and can be far smaller.", "The remaining notes are on the crystal's structure and ground state.", "The gap of a halide in r²SCAN is typically 25 to 35% too narrow, by our tests.", "With spin–orbit coupling a gap in r²SCAN is usually too narrow, so it needn't be nearer the real one than the gap without."], "caution": "Some of these results are doubtful; see the notes after them.", "structure": {"cell": {"a": 5.645, "b": 5.87, "c": 12.663, "alpha": 99.12, "beta": 93.82, "gamma": 90.72}, "sites": [["Pb", "2i", 0.1884, 0.3775, 0.1343], ["Pb", "2i", 0.2301, 0.989, 0.3834], ["Pb", "2i", 0.2533, 0.5557, 0.6192], ["Al", "2i", 0.3011, 0.1218, 0.8074], ["O", "2i", 0.1605, 0.7207, 0.0174], ["H", "2i", 0.1, 0.8395, 0.0717], ["H", "2i", 0.3287, 0.7603, 0.0144], ["F", "2i", -0.0036, 0.2595, 0.51], ["F", "2i", 0.0256, 0.9842, 0.8336], ["F", "2i", 0.1292, 0.3775, 0.7919], ["F", "2i", 0.1617, 0.369, 0.3278], ["F", "2i", 0.231, 0.0185, 0.664], ["F", "2i", 0.3687, 0.2184, 0.9474], ["F", "2i", 0.4422, 0.7234, 0.2283], ["F", "2i", 0.4654, 0.8616, 0.8076], ["F", "2i", 0.4956, 0.2506, 0.5033]], "relaxed_in": "r²SCAN", "starting_structure": "a measured one from the Crystallography Open Database"}, "values": {"sites": {"Pb1": {"Vzz_1e21_V_per_m2": -8.42, "asymmetry": 0.5}, "Pb2": {"Vzz_1e21_V_per_m2": -8.67, "asymmetry": 0.81}, "Pb3": {"Vzz_1e21_V_per_m2": -6.12, "asymmetry": 0.45}, "Al": {"Vzz_1e21_V_per_m2": 0.32, "asymmetry": 0.95, "Vzz_axis": "towards a neighbouring F", "isotope": "27Al", "quadrupole_coupling_size_MHz": 1.13, "highest_NQR_line_MHz": 0.301}, "O": {"Vzz_1e21_V_per_m2": -12.2, "asymmetry": 0.86, "isotope": "17O", "quadrupole_coupling_size_MHz": 7.55, "highest_NQR_line_MHz": 2.04}, "H1": {"Vzz_1e21_V_per_m2": 3.38, "asymmetry": 0.12, "isotope": "2H", "quadrupole_coupling_size_MHz": 0.234, "highest_NQR_line_MHz": 0.182}, "H2": {"Vzz_1e21_V_per_m2": 3.51, "asymmetry": 0.12, "isotope": "2H", "quadrupole_coupling_size_MHz": 0.242, "highest_NQR_line_MHz": 0.189}, "F1": {"Vzz_1e21_V_per_m2": -1.54, "asymmetry": 0.54}, "F2": {"Vzz_1e21_V_per_m2": 6.53, "asymmetry": 0.39}, "F3": {"Vzz_1e21_V_per_m2": 6.61, "asymmetry": 0.5}, "F4": {"Vzz_1e21_V_per_m2": -2.97, "asymmetry": 0.15}, "F5": {"Vzz_1e21_V_per_m2": 4.41, "asymmetry": 0.29}, "F6": {"Vzz_1e21_V_per_m2": 6.79, "asymmetry": 0.46}, "F7": {"Vzz_1e21_V_per_m2": 5.89, "asymmetry": 0.46}, "F8": {"Vzz_1e21_V_per_m2": 6.69, "asymmetry": 0.19}, "F9": {"Vzz_1e21_V_per_m2": 1.41, "asymmetry": 0.62}}}, "ground_state": {"method": "r²SCAN", "program": "dft", "energy_above_hull_meV_per_atom": 0, "magnetic_order": "none"}, "notes_on_the_results": {"notes": ["By Löwdin's projections, Al's p orbital along the axis of Vzz holds 0.38 electrons, and the two across it 0.38 each on average. These counts move charge from anions to cations, so they compare only between sites with like neighbours, and to about 0.03 electron. In our tests an imbalance of under 0.2 electron followed the gradient poorly.", "Where the asymmetry is near 1, Vzz's sign and axis say little."]}, "run_times": {"this_property": ["r²SCAN single point with electric field gradients (32 atoms, 112 k-points): 21 s on 16 vCPUs (AMD EPYC).", "r²SCAN single point (32 atoms, 112 k-points): 35 s on 16 vCPUs (AMD EPYC).", "Together these used 15 vCPU-minutes."]}}